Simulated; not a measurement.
{"formula": "GaTa4Se8", "space_group": "F-43m", "property": "vacancy", "of": {"defect": "Ta vacancy", "charge": 0}, "method": {"name": "r²SCAN supercell, relaxed in a fixed cell", "program": "dft", "known_error": "In 25 pure metals the vacancy's energy was 0.3 eV from the measured one on average and up to 1.1 eV off; no alloy or metallic compound was checked, and of magnetic compounds only two oxides, whose O vacancies were 0.3 and 0.9 eV too high."}, "notes": ["It is in a supercell of 52 atoms that repeats every 10.4 Å.", "In the compound the chemical potential of Ta is at most its element's, and wherever it is lower, the vacancy costs less by as much.", "The values leave out spin–orbit coupling."], "caution": "Some of these results are doubtful; see the notes after them.", "structure": {"cell": {"a": 10.442}, "sites": [["Ga", "4a", 0, 0, 0], ["Ta", "16e", 0.3979, 0.3979, 0.3979], ["Se", "16e", 0.1348, 0.1348, 0.1348], ["Se", "16e", 0.6352, 0.6352, 0.6352]], "relaxed_in": "r²SCAN", "starting_structure": "a measured one from the Crystallography Open Database"}, "values": {"formation_energy_with_its_atom_put_in_its_element_eV": 1.67, "the_same_with_no_atom_moved_eV": 1.92, "element_as": "bcc Ta (space group Im-3m)", "change_of_net_moment_muB": null}, "ground_state": {"method": "r²SCAN", "program": "dft", "energy_above_hull_meV_per_atom": 2, "magnetic_order": "none"}, "notes_on_the_results": {"notes": ["Another defect let the crystal relax to a form that is 6 meV per atom lower, so the crystal may be unstable, though in a metal so small a gain may come from the sampling of k-points.", "Relaxing moves the nearest atoms: 6 Se by between 0.05 Å inwards and 0.06 Å outwards; 3 Ta by 0.01 Å inwards.", "The defect shifts the Fermi level of so small a cell, so the energy can lie 0.5 eV above a lone defect's.", "The vacancy is set against the supercell relaxed without it, which lies 0.20 eV under the undistorted crystal. A learned potential (PET-OMat) gave DFT its first guess, and found no other low minimum by pushing the atoms around this vacancy.", "It came out with a moment of 2.2 μB, which isn't settled, since r²SCAN gives false moments to some non-magnetic metals.", "The remaining notes are on the crystal's structure and ground state.", "The ground state's Fermi level lies about 0.3 eV above a gap of about 0.4 eV, with 1 electron between them for every 13 atoms."]}, "run_times": {"this_property": ["The learned potential PET-OMat, relaxations of a supercell with a vacancy (51 atoms, 1 defect position): 32 s on 16 vCPUs (Intel Xeon).", "r²SCAN relaxation in a fixed cell, 3 runs (3×3×3 k-mesh): from 62 s (51 atoms, 6 steps) to 2.8 min (51 atoms, spin-polarised, 5 steps) on 16 vCPUs (Intel Xeon), summing to 5.0 min.", "r²SCAN single point, 7 runs: from 54 s to 3.6 min (both of those: 51 atoms, 3×3×3 k-mesh, spin-polarised) on 16 vCPUs (Intel Xeon), summing to 14 min.", "r²SCAN single point, 2 runs (13 atoms): 11 s (108 k-points) and 26 s (8×8×8 k-mesh) on 4 vCPUs (Intel Xeon).", "Together these used 5.2 vCPU-hours.", "Its runs, timed or not, include those on the perfect crystal, but not any shared ones behind its element's energy."]}}